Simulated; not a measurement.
{"formula": "Na6Ca3P4S16", "space_group": "R3m", "property": "refractive index and optical absorption", "method": {"name": "r²SCAN by independent particles, moved to HSE06's gap, without excitons, local fields, phonons or spin–orbit coupling", "program": "dft", "known_error": "In our tests on 54 crystals with direct gaps over 1.2 eV, it missed the refractive index measured below the gap by 3% on average, while Abbe numbers were about a quarter too high, and absorption near the edge was often only half the measured."}, "notes": ["The onsets share the error of HSE06's gap. In our tests on 150 semiconductors to which it gave 1 to 4 eV, HSE06 missed the measured gap by 0.3 eV on average, and was up to about 1 eV too narrow in ionic ones.", "Coordinates of k are in the reciprocal axes of the conventional cell.", "The remaining notes are on the crystal's structure and ground state.", "The gap in r²SCAN is typically 20 to 30% too narrow, by our tests."], "structure": {"cell": {"a": 19.101, "c": 6.055}, "sites": [["Na", "18c", 0.0222, 0.2394, 0], ["Ca", "9b", 0.2489, 0.7511, 0.1278], ["P", "3a", 0, 0, 0.8534], ["P", "9b", 0.1608, 0.8392, 0.4354], ["S", "3a", 0, 0, 0.5092], ["S", "9b", 0.0995, 0.9005, 0.3703], ["S", "9b", 0.1722, 0.8278, 0.7689], ["S", "9b", 0.2738, 0.7262, 0.6126], ["S", "18c", 0.0995, 0.3717, 0.2894]], "relaxed_in": "r²SCAN", "starting_structure": "a guess, made by putting other elements into another crystal's structure, and relaxing or resizing it with learned potentials"}, "values": {"refractive_index_at_long_wavelengths": 2.13, "electronic_permittivity": 4.52, "refractive_index_at_589_nm": 2.2, "birefringence_at_long_wavelengths": 0.009, "birefringence_at_589_nm": 0.01, "abbe_number": 21, "onset_of_direct_absorption_at_1_per_μm_eV": 3.82, "onset_above_band_gap_eV": 0.37, "onset_of_direct_absorption_at_10_per_μm_eV": 4.75, "direct_absorption_at_589_nm_per_μm": 0, "efficiency_of_an_ideal_solar_cell_0.5_μm_thick_by_direct_absorption_percent": 0.2}, "ground_state": {"method": "r²SCAN", "program": "dft", "energy_above_hull_meV_per_atom": 0, "magnetic_order": "none"}, "notes_on_the_results": {"notes": ["Every transition is moved up by 0.71 eV, which makes the least direct gap 3.45 eV, as in HSE06. That is also its band gap.", "The transition across r²SCAN's least direct gap, at the zone-boundary point k = (0, 1, 0.5), is weak: its Kane energy 2|p|²/m is 0.02 eV, as a mean over polarisations (0.03 across c and 0.00 along c). That is summed over the 2 transitions within about 0.03 eV of the lowest. The first transition at that point whose mean Kane energy is 1 eV or more lies 1.23 eV higher.", "Direct absorption that is under 1 per μm, but can still matter in a thick piece, begins at the least direct gap of 3.45 eV.", "Some polarisation reaches 1 per μm at 3.80 eV, and at 4.08 eV all of them do, a spread of 0.28 eV. By axis, it is first reached at 3.80 eV across c and 4.08 eV along c.", "Up to 10 eV, the mean ε₂, smoothed by 0.1 eV, has a peak of 7.7 at 6.3 eV."]}, "run_times": {"this_property": ["HSE06 single point with band energies (29 atoms, 16 k-points, bands at 1 k-point): 75 s on 16 vCPUs (Intel Xeon).", "r²SCAN single point with independent-particle optics (29 atoms, 32 k-points, 235 bands, k·p interpolation between the k-points): 3.9 min on 4 vCPUs (Intel Xeon).", "r²SCAN single point with independent-particle optics (29 atoms, 32 k-points, 1 k-point for the optics, 70 empty bands): 1.7 min on 4 vCPUs (Intel Xeon).", "Together these used 42 vCPU-minutes."]}}